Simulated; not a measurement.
{"material": "amorphous Hf₀.₆Ta₀.₄O₂.₂ on InP", "family": "amorphous insulators on silicon, germanium and other cubic channels", "design": {"channel": "InP", "host": "Hf", "guest": "Ta", "share": 0.4, "nitrogen": 0}, "what": "one cell of amorphous Hf₀.₆Ta₀.₄O₂.₂", "formula": "Hf18Ta12O66", "method": "Quenched from the melt with the learned potential PET-MAD, which also gave the vibrations, and relaxed with its cell in r²SCAN (our DFT code). The gap with vibrations is from one snapshot, so its difference from the gap at rest is noisy. A gap is at Γ. It passes over one filled level for every 20 anions, and up to as many empty ones that are spread over fewer than ten atoms. The optical permittivity is from r²SCAN in VASP.", "check_against_measurements": {"summary": "This method failed its check, against internal photoemission from one group on 12 channels and photoemission from seven groups on silicon. Between channels, a change in the insulator's conduction edge over the channel's valence edge was 0.68 eV off (root mean square), where 0.5 was allowed and predicting no change gives 0.70. A change of insulator was 0.69 eV off for electrons, against 0.64, and 0.87 for holes, against 0.92. Without silica, both were about twice as far off as predicting no change. Against internal photoemission, the conduction edges of insulators other than silica lay 0.5 eV too low on silicon, on average, and 0.5 eV too high on germanium. Barriers for holes were 0.7 eV too high on average, and Al₂O₃'s and HfO₂'s on silicon 0.9 to 2.3 eV too high. Nine of the alloy channels weren't compared, SiGe among them. The channel's gap, which the barrier for electrons subtracts, is unchecked, as are the density, the permittivity and the bonds.", "properties": {}}, "caveats": ["By our own rule, a cell is partly crystallised if its cations' strongest Bragg peak is over half a perfect crystal's. Glassy ones have 0.15 to 0.4 of it, and some lie between.", "The hybrid's gaps of these glasses can miss those of real films by about 2 eV either way. Silica's is 9.9 eV against a measured 8.9 (Afanas'ev and Stesmans, 2000)."], "quench_ps": 13.8, "partly_crystallised": false, "density_g_cm3": 8.071, "optical_permittivity_zz": 4.048, "gap_ev": {"r2scan": 4.275, "hse06": 5.359, "dielectric_dependent_pbe0": 6.101, "dielectric_dependent_pbe0_with_vibrations": 5.751}, "cations": {"Hf": {"anions_around": 6.278, "median_bond_angstrom": 2.088}, "Ta": {"anions_around": 5.917, "median_bond_angstrom": 1.98}}, "largest_force_left_ev_angstrom": 0.038, "structure_from_learned_potential": {"lattice_angstrom": [[10.989, 0.0, 0.0], [0.0, 10.989, 0.0], [0.0, 0.0, 10.989]], "sites_fractional": [["Hf", 0.5374, 0.8278, 0.1085], ["O", 0.2763, 0.7356, 0.6816], ["Hf", 0.881, 0.5392, 0.3716], ["O", 0.8651, 0.3871, 0.0008], ["O", 0.7554, 0.4295, 0.3021], ["O", 0.6801, 0.3054, 0.7288], ["Hf", 0.9767, 0.1294, 0.7072], ["Hf", 0.6806, 0.4787, 0.6306], ["Hf", 0.9636, 0.4987, 0.7177], ["Hf", 0.7066, 0.6624, 0.9099], ["Ta", 0.3894, 0.5409, 0.258], ["Ta", 0.6233, 0.139, 0.6708], ["Ta", 0.0752, 0.9202, 0.3813], ["O", 0.2557, 0.6439, 0.2557], ["O", 0.0186, 0.8107, 0.251], ["O", 0.3605, 0.0968, 0.8277], ["O", 0.0591, 0.5759, 0.4238], ["O", 0.1506, 0.9519, 0.1001], ["Hf", 0.4086, 0.645, 0.5849], ["O", 0.2854, 0.5178, 0.5425], ["O", 0.0767, 0.4073, 0.6101], ["O", 0.7369, 0.8105, 0.7955], ["O", 0.6266, 0.3644, 0.4916], ["O", 0.8786, 0.6455, 0.9739], ["O", 0.0283, 0.3456, 0.361], ["O", 0.5323, 0.7604, 0.9412], ["Hf", 0.8833, 0.736, 0.1402], ["O", 0.2997, 0.4169, 0.3431], ["O", 0.627, 0.1399, 0.2287], ["Ta", 0.971, 0.1839, 0.3664], ["O", 0.4384, 0.01, 0.0679], ["O", 0.0115, 0.6725, 0.7123], ["O", 0.796, 0.0713, 0.7069], ["O", 0.2329, 0.32, 0.7949], ["O", 0.375, 0.5118, 0.0851], ["Hf", 0.7949, 0.9699, 0.876], ["O", 0.6209, 0.8888, 0.2725], ["O", 0.6614, 0.6487, 0.5558], ["O", 0.7933, 0.6928, 0.3248], ["O", 0.7036, 0.7276, 0.0886], ["Ta", 0.293, 0.1949, 0.7026], ["O", 0.6496, 0.1149, 0.5063], ["O", 0.6392, 0.2874, 0.0236], ["O", 0.4895, 0.4759, 0.639], ["Hf", 0.589, 0.1073, 0.0516], ["O", 0.1384, 0.1235, 0.953], ["O", 0.9566, 0.1655, 0.5353], ["Hf", 0.3663, 0.7375, 0.8571], ["O", 0.2315, 0.8716, 0.8558], ["O", 0.0759, 0.8714, 0.542], ["Ta", 0.6445, 0.3019, 0.3271], ["O", 0.3938, 0.3197, 0.9627], ["O", 0.6746, 0.9537, 0.0309], ["O", 0.0817, 0.4862, 0.8669], ["O", 0.3345, 0.8, 0.0586], ["O", 0.4832, 0.7909, 0.5018], ["O", 0.1184, 0.0853, 0.3722], ["Hf", 0.9937, 0.5026, 0.0337], ["O", 0.9093, 0.9095, 0.0333], ["O", 0.1586, 0.0967, 0.6747], ["O", 0.8511, 0.4864, 0.5522], ["O", 0.9794, 0.9495, 0.786], ["Ta", 0.2453, 0.4274, 0.9333], ["O", 0.6615, 0.1182, 0.8744], ["Ta", 0.1495, 0.4413, 0.4639], ["Ta", 0.5182, 0.4123, 0.0349], ["O", 0.5572, 0.9827, 0.6992], ["O", 0.7965, 0.2039, 0.3514], ["Hf", 0.7201, 0.0163, 0.3672], ["O", 0.0877, 0.6896, 0.0641], ["O", 0.2255, 0.8686, 0.3195], ["Hf", 0.6165, 0.73, 0.3813], ["O", 0.5043, 0.7061, 0.7318], ["Hf", 0.6224, 0.8234, 0.6413], ["Hf", 0.1029, 0.8212, 0.7134], ["O", 0.2755, 0.2851, 0.5399], ["O", 0.3121, 0.5714, 0.8731], ["Hf", 0.2804, 0.0055, 0.9661], ["O", 0.9389, 0.5656, 0.1968], ["O", 0.9814, 0.1502, 0.1805], ["O", 0.4647, 0.2239, 0.6372], ["O", 0.7813, 0.5314, 0.7802], ["O", 0.5928, 0.52, 0.9331], ["O", 0.1517, 0.4116, 0.0728], ["Ta", 0.1903, 0.779, 0.1639], ["O", 0.8891, 0.1276, 0.9364], ["O", 0.5398, 0.4138, 0.2101], ["O", 0.5023, 0.6886, 0.2316], ["Ta", 0.4257, 0.3702, 0.5014], ["Ta", 0.0118, 0.0555, 0.049], ["Hf", 0.7861, 0.2797, 0.8836], ["O", 0.9022, 0.9924, 0.3567], ["O", 0.4754, 0.2646, 0.3755], ["O", 0.4795, 0.5527, 0.4149], ["O", 0.707, 0.875, 0.4879], ["O", 0.929, 0.2975, 0.7669]]}, "structure_after_r2scan": {"lattice_angstrom": [[10.921, 0.084, -0.103], [0.084, 10.983, 0.134], [-0.103, 0.134, 11.051]], "sites_fractional": [["Hf", 0.5365, 0.8284, 0.1057], ["O", 0.2746, 0.7362, 0.6812], ["Hf", 0.8803, 0.5352, 0.3713], ["O", 0.8706, 0.3845, 0.0009], ["O", 0.752, 0.4248, 0.3121], ["O", 0.6807, 0.3072, 0.7262], ["Hf", 0.9783, 0.1325, 0.709], ["Hf", 0.6821, 0.48, 0.6298], ["Hf", 0.9652, 0.4977, 0.7186], ["Hf", 0.706, 0.6634, 0.9082], ["Ta", 0.3935, 0.5381, 0.2574], ["Ta", 0.6279, 0.1435, 0.6632], ["Ta", 0.0747, 0.9152, 0.381], ["O", 0.258, 0.6412, 0.2525], ["O", 0.0167, 0.8105, 0.2486], ["O", 0.3636, 0.0936, 0.831], ["O", 0.0584, 0.5762, 0.4221], ["O", 0.15, 0.9515, 0.1001], ["Hf", 0.4063, 0.6481, 0.5842], ["O", 0.2856, 0.5209, 0.5398], ["O", 0.0788, 0.4099, 0.612], ["O", 0.7348, 0.8147, 0.7956], ["O", 0.6253, 0.3636, 0.4973], ["O", 0.8785, 0.6439, 0.9736], ["O", 0.0276, 0.3441, 0.3639], ["O", 0.5302, 0.764, 0.9391], ["Hf", 0.8839, 0.7338, 0.138], ["O", 0.2993, 0.42, 0.3449], ["O", 0.6202, 0.1402, 0.227], ["Ta", 0.9734, 0.1813, 0.3671], ["O", 0.4368, 0.008, 0.0689], ["O", 0.0096, 0.6732, 0.7161], ["O", 0.7966, 0.0765, 0.7049], ["O", 0.2372, 0.3196, 0.799], ["O", 0.3764, 0.5082, 0.0847], ["Hf", 0.7922, 0.9722, 0.876], ["O", 0.6215, 0.8878, 0.2681], ["O", 0.6612, 0.6525, 0.5574], ["O", 0.7908, 0.6897, 0.3248], ["O", 0.7044, 0.7291, 0.0839], ["Ta", 0.2947, 0.1962, 0.7062], ["O", 0.6493, 0.1223, 0.4962], ["O", 0.6473, 0.2874, 0.0258], ["O", 0.4902, 0.4802, 0.6404], ["Hf", 0.5837, 0.1099, 0.047], ["O", 0.1362, 0.1225, 0.9498], ["O", 0.9576, 0.1658, 0.535], ["Hf", 0.3657, 0.7358, 0.8547], ["O", 0.2295, 0.8706, 0.8535], ["O", 0.0734, 0.8687, 0.5422], ["Ta", 0.6427, 0.2958, 0.3348], ["O", 0.4001, 0.3143, 0.9692], ["O", 0.6725, 0.9578, 0.0304], ["O", 0.0829, 0.4858, 0.8705], ["O", 0.3314, 0.8008, 0.0573], ["O", 0.4802, 0.7928, 0.4985], ["O", 0.12, 0.0796, 0.3742], ["Hf", 0.9958, 0.4998, 0.0368], ["O", 0.9083, 0.9119, 0.031], ["O", 0.1598, 0.0999, 0.6772], ["O", 0.8515, 0.4884, 0.5535], ["O", 0.9787, 0.9511, 0.7853], ["Ta", 0.2481, 0.4256, 0.9369], ["O", 0.6588, 0.1223, 0.8709], ["Ta", 0.15, 0.4399, 0.4649], ["Ta", 0.5228, 0.4107, 0.0383], ["O", 0.56, 0.9885, 0.6908], ["O", 0.7984, 0.1982, 0.3444], ["Hf", 0.7185, 0.0152, 0.3621], ["O", 0.0846, 0.6891, 0.0671], ["O", 0.2252, 0.8609, 0.321], ["Hf", 0.6153, 0.7316, 0.3811], ["O", 0.5045, 0.709, 0.7305], ["Hf", 0.6205, 0.8262, 0.6386], ["Hf", 0.0993, 0.8213, 0.7145], ["O", 0.2741, 0.2892, 0.543], ["O", 0.3136, 0.5692, 0.8726], ["Hf", 0.2785, 0.001, 0.9654], ["O", 0.9362, 0.5608, 0.1969], ["O", 0.9842, 0.1491, 0.1808], ["O", 0.4649, 0.2272, 0.64], ["O", 0.781, 0.528, 0.7819], ["O", 0.594, 0.5216, 0.9369], ["O", 0.1561, 0.4069, 0.0756], ["Ta", 0.1888, 0.7787, 0.1645], ["O", 0.8882, 0.1289, 0.9319], ["O", 0.5417, 0.4087, 0.2133], ["O", 0.5045, 0.6866, 0.2291], ["Ta", 0.4264, 0.3738, 0.505], ["Ta", 0.0108, 0.0579, 0.0488], ["Hf", 0.7855, 0.284, 0.8831], ["O", 0.9022, 0.9894, 0.3574], ["O", 0.4724, 0.2674, 0.3812], ["O", 0.4804, 0.5519, 0.4155], ["O", 0.7039, 0.8768, 0.4856], ["O", 0.9292, 0.3001, 0.7669]]}, "run_times": ["r²SCAN and HSE06 on the channel's crystal in our DFT code (8 atoms): 28 s on 16 vCPUs (AMD EPYC).", "melt, quench and vibrations of the glass with PET-MAD, 6 runs (96 atoms): 2,324 to 2,488 s each on 4 vCPUs (AMD EPYC).", "r²SCAN relaxation of the glass in our DFT code, 6 runs (96 atoms): 133 to 468 s each on 16 vCPUs (AMD EPYC, Intel Xeon).", "levels of the glass in our DFT code, once with HSE06 and twice with dielectric-dependent PBE0, 6 runs (96 atoms): 323 to 641 s each on 16 vCPUs (AMD EPYC, Intel Xeon).", "melt and quench of the insulator on the channel with PET-MAD, 10 runs (244 atoms): 1,042 to 1,376 s each on 16 vCPUs (AMD EPYC).", "r²SCAN relaxation of the stack in our DFT code, 10 runs (244 atoms): 355 to 905 s each on 16 vCPUs (AMD EPYC, Intel Xeon)."]}